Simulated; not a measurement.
{"title": "Infrared bands before and after a step. Ligand exchange on a hydrogen-ended face, on Si(110), with one H on each top Si atom: HfCl₄ binds at Si–H and loses Cl as HCl", "sort": "ligand exchange on a hydrogen-ended face", "process": "Steps of this sort occur in a precursor's half-cycle of atomic layer deposition. These molecules and this surface are one of many combinations that were calculated for comparison, and need not be a working process.", "equation": "Si–H* + HfCl₄ → Si–HfCl₃* + HCl", "notation": "A star marks what is bound to the surface.", "surface": "Si(110), with one H on each top Si atom", "molecules": ["HfCl₄, hafnium tetrachloride", "HCl, hydrogen chloride"], "series": [{"series": "on several surfaces: HfCl₄ binds at X–H and loses Cl as HCl", "what_changes": "the surface", "here": "Si(110), with one H on each top Si atom"}, {"series": "on Si(110), with one H on each top Si atom: MCl₄ binds at Si–H and loses Cl as HCl", "what_changes": "the central atom M", "here": "Hf"}, {"series": "on Si(110), with one H on each top Si atom: HfL₄ binds at Si–H and loses L as HL", "what_changes": "the ligand L", "here": "Cl"}], "method": {"structures": "The slab was cut from the bulk crystal, with 5 atomic layers and an H-capped back. The lowest layer and its H are held. The cell has r²SCAN+rVV10's own lattice constants. A learned potential (or in a few steps a rule) proposed the step's product, and r²SCAN+rVV10 in our DFT code relaxed it and the surface before the step. Lower forms may exist. The periodic cell is 11.53 by 10.87 Å at 90°, with about 10 Å of vacuum along z. For this record each method relaxed all but the 24 held atoms again, in that same cell, by our quasi-Newton optimiser on VASP's forces, to 0.015 eV/Å unless a doubt says otherwise.", "dft": "Plane-wave PAW DFT in VASP 6.6.1, with a cutoff of 520 eV, a 2×2 mesh of k-points shifted from Γ by 0.5 and 0.5 of a step, Gaussian smearing of 0.01 eV, a dipole correction, and no spin unless a note says so. A value is r²SCAN+rVV10's unless it names another method.", "vibrations": "Each method's force constants are from central differences of its forces, at ±0.03 Å, or ±0.015 Å for an H on C, N, O, F or another H. Only the atoms whose positions are listed move: the added and the reacting groups, some other groups whose bond to H the step stretches, shortens or turns, and some of the atoms that hold them. The others are held in place, and atoms that a translation of the slab relates share their constants.", "bands": "A band gathers nearby modes with one assignment, and gives their summed intensity and their mean wavenumber, weighted by the intensities of r²SCAN+rVV10's modes. Another method's modes, and those with every moving H replaced by D, are matched by overlap, and left out where that is poor. Modes under 300 cm⁻¹ aren't given, nor the slab's own, nor most that are dark because like groups move out of phase. A band's coupling is the kinetic energy that the held neighbours would have as free masses, as a share of its own. It's stated from 4%, where the band is less sure, and the band is left out from 8%, or from 30% for a ligand's own motion. Some that are given still lie among the slab's own phonons, and would mix with them.", "assignments": "Our code makes the assignments, by each bond's share of the potential energy and the bends' kinetic energies. Shares are rough for bends, and for bonds in a ring or a bridge, so a name with a share under half is unsure too. “On” lists a group's bonded neighbours, and a dash says nothing of a bond's order. Symmetric and antisymmetric compare a bridge's bonds to like atoms, and otherwise the like bonds of the atom that is named first. A force constant is the Cartesian one between the bond's two atoms, along the bond, and not a valence one.", "intensities": "An intensity is the usual double-harmonic one, per mole of cells, for only the named directions of the field. The normal one is from the slope of the whole cell's dipole, so it includes the slab's screening, and is that for a field in the vacuum. That slope is found from the forces in fields of ±0.1 V/Å. The in-plane one sums both directions, from PBEsol's Born charges by perturbation theory, with no dipole correction. These are rough on so few k-points, and what their sum misses zero by is taken off the slab's own heavy atoms. ", "anharmonicity": "“With anharmonicity” is an estimate for stretches of H, which takes each bond as a Morse oscillator whose exponent is from DFT's forces at ±0.06 Å, with one exponent for all of a carbon's H. It's rough for hydrogen-bonded groups."}, "known_errors": ["Against 31 measured bands of groups on semiconductors, r²SCAN+rVV10's wavenumbers (with anharmonicity for stretches of H, and otherwise harmonic) are a median 0.6% off, or 12 cm⁻¹, with 12 too high. 30 are within 6%, and the worst is 7% off. Of 23 differences of 20 cm⁻¹ or more between like bands, 23 have the right sign, and their median error is 30%. That passed our marks, which were a median of 2.5%, nine in ten within 6%, four signs in five, and differences to 50%.", "Intensities weren't checked on surfaces. In 21 measured bands of 8 small gases, r²SCAN+rVV10's are a median 18% off, and lie between 0.7 and 1.6 times the measured ones, which are themselves unsure by 10 to 20%.", "On 10 structures, letting one more shell of atoms move moved the bands above 1200 cm⁻¹ by a median of under 0.1% (at most 0.9%), and moved or split the lower ones by a median 0.7% (at most 7.4%). The former's intensities of over 10 km/mol changed by a median of under 1% (at most 87%).", "On 10 structures, a cutoff of 800 eV with finer grids (or on a metal a finer k-mesh and semicore shells) moved the bands above 1200 cm⁻¹ by a median 0.4% (at most 0.9%), and moved or split the lower ones by a median 0.2% (at most 2.1%). The former's intensities of over 10 km/mol changed by a median 3% (at most 25%).", "Wavenumbers are unscaled, and are for this one structure at rest, with its periodic images moving in phase. Overtones, Fermi resonances, line widths, temperature, other conformers and sites, and coupling to groups that are held are all left out."], "before_the_step": {"moving_atoms": "SiH", "modes_given": "3 of 6", "bands": [{"assignment": "Si–H stretch of SiH on three Si", "at": "Si52", "modes": 1, "harmonic_per_cm": {"r²SCAN+rVV10": 2145, "rev-vdW-DF2": 2071, "PBEsol": 2085}, "with_anharmonicity_per_cm": 2065, "harmonic_with_D_per_cm": 1542, "bond_Å": {"r²SCAN+rVV10": 1.495, "rev-vdW-DF2": 1.508, "PBEsol": 1.508}, "force_constant_eV_per_Å2": 15.8}, {"assignment": "bend of SiH on three Si", "at": "Si52", "modes": 2, "harmonic_per_cm": {"r²SCAN+rVV10": 629, "rev-vdW-DF2": 607, "PBEsol": 591}, "range_per_cm": [621, 634], "harmonic_with_D_per_cm": 470, "normal_intensity_km_per_mol": {"r²SCAN+rVV10": 1.4, "rev-vdW-DF2": 1.3, "PBEsol": 0.9}}], "agreement": "rev-vdW-DF2's wavenumbers lie a mean 3.5% below r²SCAN+rVV10's. PBEsol's wavenumbers lie a mean 4.4% below r²SCAN+rVV10's.", "positions_Å": "Si52 9.61 9.52 13.63; H76 9.61 8.65 14.84"}, "after_the_step": {"moving_atoms": "HfSiCl₃", "modes_given": "3 of 15", "bands": [{"assignment": "antisymmetric Hf–Cl stretch of Cl on Hf", "at": "Cl87 Cl88 Cl89", "modes": 2, "harmonic_per_cm": {"r²SCAN+rVV10": 394, "rev-vdW-DF2": 384, "PBEsol": 391}, "normal_intensity_km_per_mol": {"r²SCAN+rVV10": 1.9, "rev-vdW-DF2": 1.8, "PBEsol": 1.7}, "bond_Å": {"r²SCAN+rVV10": 2.3, "rev-vdW-DF2": 2.309, "PBEsol": 2.295}, "force_constant_eV_per_Å2": 16.2}, {"assignment": "symmetric Hf–Cl stretch of Cl on Hf", "at": "Cl87 Cl88 Cl89", "modes": 1, "harmonic_per_cm": {"r²SCAN+rVV10": 383, "rev-vdW-DF2": 373, "PBEsol": 380}, "in_plane_intensity_km_per_mol": {"PBEsol": 0.5}, "bond_Å": {"r²SCAN+rVV10": 2.303, "rev-vdW-DF2": 2.311, "PBEsol": 2.297}, "force_constant_eV_per_Å2": 16.1}], "agreement": "rev-vdW-DF2's wavenumbers lie a mean 2.6% below r²SCAN+rVV10's. PBEsol's wavenumbers lie a mean 0.8% below r²SCAN+rVV10's.", "positions_Å": "Si52 9.61 9.50 13.72; Hf85 9.61 9.23 16.37; Cl87 9.60 11.39 17.18; Cl88 7.72 8.14 17.10; Cl89 11.50 8.15 17.09"}, "difference_spectrum": {"about": "r²SCAN+rVV10's harmonic spectrum of the moving groups alone, after the step less before, for a field along the normal, with Gaussian lines 20 cm⁻¹ wide at half height. These are its largest peaks above 950 cm⁻¹ that come from the bands given, each as the km/mol of one line of the same height. A band that only shifts makes a loss beside a gain, though one of the two can be too low or too weak to be listed. Gases aren't included. Nor are any groups that were held, whose intensities can change by as much or more, as an adsorbate screens or turns them.", "peaks": [{"per_cm": 2145, "mostly": "Si–H stretch of SiH on three Si"}], "held_groups": "By PBEsol's forces in fields of ±0.1 V/Å, and with each bond as a local mode, the held bonds' stretches' summed normal intensity goes from 86 to 40 km/mol for 11 Si–H."}, "run_times": ["r²SCAN+rVV10 relaxation in VASP, after a rough warm-up in PBEsol, 2 runs (84 to 87 atoms): 252 to 278 s each on 32 vCPUs (AMD EPYC).", "r²SCAN+rVV10 force constants and dipole derivatives by finite differences in VASP, after a rough warm-up in PBEsol, 3 runs (84 to 87 atoms): 1,354 to 4,433 s each on 32 vCPUs (AMD EPYC, Intel Xeon).", "r²SCAN+rVV10 forces in two fields along the normal in VASP, after a rough warm-up in PBEsol, 2 runs (84 to 87 atoms): 368 to 660 s each on 32 vCPUs (AMD EPYC).", "rev-vdW-DF2 relaxation in VASP, after a rough warm-up in PBEsol, 2 runs (84 to 87 atoms): 433 to 651 s each on 16 vCPUs (AMD EPYC, Intel Xeon).", "rev-vdW-DF2 force constants and dipole derivatives by finite differences in VASP, after a rough warm-up in PBEsol, 2 runs (84 to 87 atoms): 1,982 to 4,920 s each on 16 vCPUs (Intel Xeon).", "rev-vdW-DF2 forces in two fields along the normal in VASP, after a rough warm-up in PBEsol, 2 runs (84 to 87 atoms): 436 to 455 s each on 16 vCPUs (AMD EPYC, Intel Xeon).", "PBEsol relaxation in VASP, after a rough warm-up in PBEsol, 2 runs (84 to 87 atoms): 207 to 351 s each on 16 vCPUs (AMD EPYC).", "PBEsol force constants and dipole derivatives by finite differences in VASP, after a rough warm-up in PBEsol, 2 runs (84 to 87 atoms): 1,004 to 3,110 s each on 16 vCPUs (AMD EPYC, Intel Xeon).", "PBEsol Born charges by perturbation theory in VASP, after a rough warm-up in PBEsol, 2 runs (84 to 87 atoms): 868 to 1,031 s each on 16 vCPUs (AMD EPYC).", "PBEsol forces in two fields along the normal in VASP, after a rough warm-up in PBEsol, 2 runs (84 to 87 atoms): 273 to 382 s each on 16 vCPUs (AMD EPYC)."]}